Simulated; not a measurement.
{"formula": "Ag7Sb9O25", "space_group": "R3m", "property": "electric field gradients and quadrupole couplings", "method": {"name": "r²SCAN", "program": "dft", "known_error": "In our tests on 74 crystals, 83 quadrupole couplings of various elements lay typically 10% from the measured ones, and within 25% four times in five, though small ones can be far off."}, "notes": ["The gradients are for atoms at rest. Vzz is the tensor's principal value of largest size. A coupling is the size of eQVzz/h, for the isotope's tabulated quadrupole moment Q (Stone, IAEA, INDC(NDS)-0833, 2021). A site's number counts its element's sites in the structure's order.", "Spin–orbit coupling is left out, which can move the gradients at and beside Sb. In our tests it moved some heavy elements' by next to nothing, and Bi's in Bi₂Se₃ by over half.", "The remaining notes are on the crystal's structure and ground state.", "r²SCAN puts Cu's and Ag's filled d levels too high, so such a compound's gap is typically 0.8 to 1.5 eV too narrow, and can close."], "caution": "Some of these results are doubtful; see the notes after them.", "values": {"sites": {"Ag1": {"Vzz_1e21_V_per_m2": 16.7, "asymmetry": 0.0}, "Ag2": {"Vzz_1e21_V_per_m2": 11.3, "asymmetry": 0.04}, "Ag3": {"Vzz_1e21_V_per_m2": 15.0, "asymmetry": 0.02}, "Sb1": {"Vzz_1e21_V_per_m2": -2.21, "asymmetry": 0.0, "Vzz_axis": "along c", "isotope": "121Sb", "quadrupole_coupling_size_MHz": 29.0, "highest_NQR_line_MHz": 8.7}, "Sb2": {"Vzz_1e21_V_per_m2": -23.4, "asymmetry": 0.0, "Vzz_axis": "along c", "isotope": "121Sb", "quadrupole_coupling_size_MHz": 307, "highest_NQR_line_MHz": 92.0}, "Sb3": {"Vzz_1e21_V_per_m2": -0.8, "asymmetry": 0.0, "Vzz_axis": "along c", "isotope": "121Sb", "quadrupole_coupling_size_MHz": 10.5, "highest_NQR_line_MHz": 3.16}, "Sb4": {"Vzz_1e21_V_per_m2": 2.24, "asymmetry": 0.54, "Vzz_axis": "towards a neighbouring O", "isotope": "121Sb", "quadrupole_coupling_size_MHz": 29.4, "highest_NQR_line_MHz": 8.38}, "Sb5": {"Vzz_1e21_V_per_m2": -9.58, "asymmetry": 0.95, "Vzz_axis": "towards a neighbouring O", "isotope": "121Sb", "quadrupole_coupling_size_MHz": 126, "highest_NQR_line_MHz": 33.5}, "O1": {"Vzz_1e21_V_per_m2": -10.4, "asymmetry": 0.0, "isotope": "17O", "quadrupole_coupling_size_MHz": 6.43, "highest_NQR_line_MHz": 1.93}, "O2": {"Vzz_1e21_V_per_m2": 9.74, "asymmetry": 0.9, "isotope": "17O", "quadrupole_coupling_size_MHz": 6.03, "highest_NQR_line_MHz": 1.62}, "O3": {"Vzz_1e21_V_per_m2": 9.94, "asymmetry": 0.73, "isotope": "17O", "quadrupole_coupling_size_MHz": 6.15, "highest_NQR_line_MHz": 1.7}, "O4": {"Vzz_1e21_V_per_m2": 11.5, "asymmetry": 0.66, "isotope": "17O", "quadrupole_coupling_size_MHz": 7.11, "highest_NQR_line_MHz": 1.99}, "O5": {"Vzz_1e21_V_per_m2": 7.09, "asymmetry": 0.11, "isotope": "17O", "quadrupole_coupling_size_MHz": 4.39, "highest_NQR_line_MHz": 1.31}, "O6": {"Vzz_1e21_V_per_m2": 9.9, "asymmetry": 0.74, "isotope": "17O", "quadrupole_coupling_size_MHz": 6.13, "highest_NQR_line_MHz": 1.69}, "O7": {"Vzz_1e21_V_per_m2": 9.95, "asymmetry": 0.94, "isotope": "17O", "quadrupole_coupling_size_MHz": 6.16, "highest_NQR_line_MHz": 1.64}, "O8": {"Vzz_1e21_V_per_m2": 10.9, "asymmetry": 0.5, "isotope": "17O", "quadrupole_coupling_size_MHz": 6.74, "highest_NQR_line_MHz": 1.94}, "O9": {"Vzz_1e21_V_per_m2": -10.9, "asymmetry": 0.92, "isotope": "17O", "quadrupole_coupling_size_MHz": 6.76, "highest_NQR_line_MHz": 1.81}}}, "structure": {"cell": {"a": 7.243, "c": 35.716}, "sites": [["Ag", "3a", 0, 0, 0], ["Ag", "9b", 0.1394, 0.8606, 0.5798], ["Ag", "9b", 0.1946, 0.8054, 0.0843], ["Sb", "3a", 0, 0, 0.2481], ["Sb", "3a", 0, 0, 0.5119], ["Sb", "3a", 0, 0, 0.7493], ["Sb", "9b", 0.1667, 0.8333, 0.332], ["Sb", "9b", 0.1697, 0.8303, 0.8313], ["O", "3a", 0, 0, 0.1539], ["O", "9b", 0.132, 0.868, 0.278], ["O", "9b", 0.1329, 0.8671, 0.6528], ["O", "9b", 0.1364, 0.8636, 0.7779], ["O", "9b", 0.1897, 0.8103, 0.1525], ["O", "9b", 0.2006, 0.7994, 0.0115], ["O", "9b", 0.2013, 0.7987, 0.3862], ["O", "9b", 0.2022, 0.7978, 0.8849], ["O", "9b", 0.2085, 0.7915, 0.5128]], "relaxed_in": "r²SCAN", "starting_structure": "a calculated one from the Alexandria database"}, "ground_state": {"method": "r²SCAN", "program": "dft", "energy_above_hull_meV_per_atom": 46, "magnetic_order": "none"}, "notes_on_the_results": {"notes": ["By Löwdin's projections, Sb2's p orbital along the axis of Vzz holds 0.90 electrons, and the two across it 0.57 each on average; Sb4's p orbital along the axis of Vzz holds 0.59 electrons, and the two across it 0.59 each on average; Sb5's p orbital along the axis of Vzz holds 0.59 electrons, and the two across it 0.59 each on average. These counts move charge from anions to cations, so they compare only between sites with like neighbours, and to about 0.03 electron. In our tests such counts followed large changes of a gradient, but not always those of about 10%.", "Where the asymmetry is near 1, Vzz's sign and axis say little."]}, "run_times": {"this_property": ["r²SCAN single point with electric field gradients (41 atoms, 108 k-points): 47 s on 16 vCPUs (Intel Xeon).", "r²SCAN single point (41 atoms, 108 k-points): 48 s on 16 vCPUs (Intel Xeon).", "Together these used 25 vCPU-minutes."]}}